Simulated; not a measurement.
{"formula": "Y5RhGa2", "space_group": "Pbam", "property": "relaxed structure and formation energy", "method": {"name": "r²SCAN", "program": "dft", "known_error": "On alloys and other crystals with few anions or none in our tests, it missed measured formation enthalpies by 0.05 eV per atom and volumes by 1.5% on average. Its competing phases and elements may have used any of our builds. Put on one zero, their energies agreed within 0.13 meV per atom in nine of ten, but about one magnetic run in fifty ended in another state."}, "notes": ["A learned potential took the relaxation's first steps, and DFT finished it. No distortion of lower symmetry was looked for, except any that an order of spins or orbitals brings, so the crystal may be unstable against one.", "The hull is built from a list of measured and predicted phases of these elements, in the same method. Most of those were relaxed by a learned potential and then loosely by DFT, which in a few left the potential's cell as it was.", "In our tests the cohesive energies of 22 transition metals missed by 0.4 eV per atom on average, and a compound carries its elements' errors in proportion.", "The states at the Fermi level are averaged over about 0.1 eV.", "A label such as Y1 counts that element's sites, in the structure's order.", "The formation energy is relative to hcp Y (ferromagnetic in r²SCAN, unlike the real metal; the moments lower that metal by about 40 meV per Y atom), fcc Rh and α-Ga.", "Our list of phases has no other structure of this formula, so none was compared."], "structure": {"cell": {"a": 7.378, "b": 12.001, "c": 4.563}, "sites": [["Y", "2a", 0, 0, 0], ["Y", "4g", 0.1455, 0.2909, 0], ["Y", "4h", 0.1864, 0.5805, 0.5], ["Rh", "2c", 0, 0.5, 0], ["Ga", "4h", 0.0743, 0.8335, 0.5]], "relaxed_in": "r²SCAN", "before_relaxation": {"source": "a guess, made by putting other elements into a known structure and scaling its cell", "space_group": "Pbam", "cell": {"a": 7.607, "b": 11.591, "c": 4.556}, "sites": [["Y", "2a", 0, 0, 0], ["Y", "4g", 0.1409, 0.294, 0], ["Y", "4h", 0.1884, 0.5768, 0.5], ["Rh", "2c", 0, 0.5, 0], ["Ga", "4h", 0.0759, 0.834, 0.5]]}}, "values": {"formation_energy_eV_per_atom": -0.628, "energy_above_hull_meV_per_atom": 30, "cohesive_energy_eV_per_atom": 4.59, "band_gap_eV": 0.0, "states_at_fermi_level_per_eV_per_atom": 0.68, "unenhanced_sommerfeld_coefficient_mJ_per_K2_per_mol_of_atoms": 1.59, "density_g_per_cm3": 5.65, "volume_Å3_per_atom": 25.25, "magnetic_order": "none", "dimensions_of_bonding": 3, "is_polar": false, "nearest_neighbours_Å": {"Y–Rh": 2.73, "Y–Ga": 3.04}, "neighbours": {"Y1": "4 Ga at 3.08 Å, 8 Y (4 at 3.39, 2 at 3.62 and 2 at 3.65 Å) and 2 Rh at 3.69 Å", "Y2": "1 Rh at 2.73 Å, 4 Ga (2 at 3.12 and 2 at 3.17 Å) and 6 Y (3 at 3.62, 1 at 3.65 and 2 at 3.69 Å)", "Y3": "2 Rh at 2.83 Å, 3 Ga (1 at 3.04, 1 at 3.15 and 1 at 3.45 Å) and 7 Y at 3.36 to 3.69 Å", "Rh": "8 Y (2 at 2.73, 4 at 2.83 and 2 at 3.69 Å)", "Ga": "9 Y at 3.04 to 3.45 Å"}, "lowest_mixture_of_other_formulas": [{"formula": "Y3Ga2", "space_group": "I4/mcm", "share_of_atoms": 0.625, "formation_energy_eV_per_atom": -0.653, "structure_is_from": "the Materials Project"}, {"formula": "Y5Rh3", "space_group": "P4/ncc", "share_of_atoms": 0.2, "formation_energy_eV_per_atom": -0.737, "structure_is_by_analogy": true}, {"formula": "Y5Rh2", "space_group": "C2/c", "share_of_atoms": 0.175, "formation_energy_eV_per_atom": -0.586, "structure_is_by_analogy": true}], "energy_above_that_mixture_meV_per_atom": 30}, "notes_on_the_results": {"notes": ["No lower state came from starting with parallel or opposed spins."]}, "run_times": {"relaxation_and_ground_state": ["The learned potential PET-MAD, first guess at the structure, which DFT may not use (16 atoms): 15 s on 4 vCPUs (AMD EPYC).", "r²SCAN single point, 2 runs (16 atoms): 14 s (96 k-points, light settings) and 31 s (30 k-points, spin-polarised) on 4 vCPUs (AMD EPYC).", "r²SCAN single point, 10 runs (16 atoms): from 14 s to 48 s (both of those: 96 k-points, spin-polarised, light settings) on 16 vCPUs, summing to 4.4 min.", "r²SCAN relaxation (16 atoms, 96 k-points, 6 steps): 34 s on 16 vCPUs (Intel Xeon).", "r²SCAN single point with band energies (16 atoms, 112 k-points, bands at 126 k-points): 22 s on 16 vCPUs (Intel Xeon).", "Together these used 89 vCPU-minutes."]}}